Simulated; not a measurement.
{"formula": "SbOF3", "space_group": "P-1", "property": "orbital make-up of the electronic states", "method": {"name": "r²SCAN+rVV10, with Löwdin's projections of the states", "program": "our DFT code", "known_error": "In our tests on 61 crystals, our DFT code and VASP agreed within 0.05 eV on a centre and 1 point on a share nine times in ten, but another choice of orbitals often changes a share by 10 to 60% of itself, and typically moves a centre by 0.1 eV, or by 0.3 for an early metal's d and 0.7 for a metal's p."}, "notes": ["Our DFT code projects the states on free atoms' orbitals, made orthogonal by Löwdin's method, and our own script averages over energy, so counts and shares are approximate.", "A shell's centre is the mean energy of the middle 80% of its filled states, over all its element's atoms, and its marks are the means around their 10% and 90% points. Its count includes its share of the bonds, so a formally empty shell has one too.", "What a shell has below the lowest energy that is counted, as in the 2s bands of N, O and F, is left out, so its count can be short.", "Energies are from the valence-band top, and states are counted down to −12 eV, or −17 for Sb 5s. A shell may have gaps between its marks, so its centre is a mean and needn't be a level. Weight in a distant band can pull a mark far out, and the centre too.", "The shares of the highest filled and the lowest empty state are means over any states that are degenerate with them. Those within 0.3 eV can differ, since a flatter band nearby can outweigh that state.", "The rest of the states lies in shells that aren't named, such as most elements' outer s, or in no orbital, as between the atoms.", "These states are calculated without spin–orbit coupling, which would split Sb 5p.", "The remaining notes are on the crystal's structure and ground state.", "The gap of a halide in r²SCAN+rVV10 is typically 25 to 35% too narrow, by our tests."], "caution": "The crystal's structure or ground state is in some doubt; see the notes after the results.", "values": {"filled_shells": {"Sb 5s": {"electrons_per_atom": 0.6, "centre_eV": -7.79, "lower_mark_eV": -8.9, "upper_mark_eV": -5.5}, "Sb 5p": {"electrons_per_atom": 0.9, "centre_eV": -4.35, "lower_mark_eV": -6.1, "upper_mark_eV": -2.0}, "O 2p": {"electrons_per_atom": 5.0, "centre_eV": -1.45, "lower_mark_eV": -5.6, "upper_mark_eV": -0.1}, "F 2p": {"electrons_per_atom": 5.5, "centre_eV": -2.56, "lower_mark_eV": -5.3, "upper_mark_eV": -1.2}}, "shares_within_0.3_eV_of_the_valence_band_top_percent": {"O 2p": 83, "F 2p": 14, "Sb 5p": 1, "the rest": 2}, "shares_within_0.3_eV_of_the_conduction_band_bottom_percent": {"Sb 5s": 52, "F 2p": 25, "O 2p": 10, "Sb 5p": 2, "the rest": 11}, "shares_of_the_highest_filled_state_percent": {"O 2p": 82, "F 2p": 15, "Sb 5p": 1, "the rest": 1}, "shares_of_the_lowest_empty_state_percent": {"Sb 5s": 53, "F 2p": 25, "O 2p": 10, "Sb 5p": 1, "the rest": 11}}, "structure": {"cell": {"a": 5.428, "b": 7.787, "c": 8.277, "alpha": 95.44, "beta": 115.02, "gamma": 100.42}, "sites": [["Sb", "2i", 0.0284, 0.0281, 0.2103], ["Sb", "2i", 0.0877, 0.3159, 0.5736], ["O", "2i", 0.0314, 0.7688, 0.6785], ["O", "2i", 0.1288, 0.8903, 0.3969], ["F", "2i", 0.0641, 0.8587, 0.0159], ["F", "2i", 0.184, 0.4475, 0.8003], ["F", "2i", 0.2336, 0.559, 0.5192], ["F", "2i", 0.3437, 0.1038, 0.9061], ["F", "2i", 0.4011, 0.1293, 0.2699], ["F", "2i", 0.4458, 0.2766, 0.6463]], "relaxed_in": "r²SCAN+rVV10", "starting_structure": "a calculated one from the Alexandria database"}, "ground_state": {"method": "r²SCAN+rVV10", "program": "our DFT code", "energy_above_hull_meV_per_atom": 33, "magnetic_order": "none"}, "notes_on_the_results": {"notes": ["The remaining notes are on the crystal's structure and ground state.", "The crystal's relaxation moved far from the starting structure.", "Another structure of this formula, one built by analogy with a form of IOF₃, in space group P2_12_12_1, whose strongest bonds, judged by their lengths, form a three-dimensional network, lies 27 meV per atom below the crystal."]}, "run_times": {"this_property": ["Our DFT code, r²SCAN+rVV10 single point with density of states (20 atoms, 80 k-points, 704-point k-mesh for the density of states): 92 s on 16 vCPUs (AMD EPYC)."]}}